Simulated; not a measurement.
{"formula": "CuNiPtO4", "space_group": "Imma", "property": "relaxed structure and formation energy", "method": {"name": "r²SCAN+U (U = 2.4 eV on Ni)", "program": "our DFT code", "known_error": "On oxides and halides with a U in our tests, it missed measured formation enthalpies by 0.03 eV per atom and volumes by 1% on average. Its competing phases and elements may have used any of our builds. Put on one zero, their energies agreed within 0.13 meV per atom in nine of ten, but about one magnetic run in fifty ended in another state."}, "notes": ["A learned potential took the relaxation's first steps, and DFT finished it. No distortion of lower symmetry was looked for, except any that an order of spins or orbitals brings, so the crystal may be unstable against one.", "The values with spin–orbit coupling rest on a further run, with no atom moved and the spins started along c. All the others leave it out. In our tests on six compounds, our DFT code and VASP differed by 0.01 eV per atom on average in the coupling's effect on the formation energy.", "The hull is built from a list of measured and predicted phases of these elements, in the same method. Most of those were relaxed by a learned potential and then loosely by DFT, which in a few left the potential's cell as it was.", "The energies of the metals with a U, and of O₂, F₂ and Cl₂, each have a shift that is fitted to measured formation enthalpies.", "The states at the Fermi level are averaged over about 0.1 eV.", "A label such as O1 counts that element's sites, in the structure's order.", "The formation energy is relative to fcc Cu, Ni's fitted energy, fcc Pt and O₂'s fitted energy.", "Our list of phases has no other structure of this formula, so none was compared.", "r²SCAN binds monovalent Cu in oxides too weakly against divalent Cu and the metal, by about 0.1 eV for each Cu atom in our test against measurement. So it makes Cu₂O unstable against CuO and Cu, though the real one is stable.", "r²SCAN+U can choose the wrong magnetic order, or give one to a crystal that really has none."], "caution": "Some of these results are doubtful; see the notes after them.", "structure": {"cell": {"a": 5.821, "b": 6.013, "c": 8.703}, "sites": [["Cu", "4e", 0, 0.25, 0.6466], ["Ni", "4c", 0.25, 0.25, 0.25], ["Pt", "4a", 0, 0, 0], ["O", "8h", 0, 0.0182, 0.2308], ["O", "8i", 0.2327, 0.25, 0.0102]], "relaxed_in": "r²SCAN+U (U = 2.4 eV on Ni)", "before_relaxation": {"source": "a calculated one from the Alexandria database", "space_group": "Imma", "cell": {"a": 5.886, "b": 6.147, "c": 8.692}, "sites": [["Cu", "4e", 0, 0.25, 0.6471], ["Ni", "4c", 0.25, 0.25, 0.25], ["Pt", "4a", 0, 0, 0], ["O", "8h", 0, 0.023, 0.2333], ["O", "8i", 0.2309, 0.25, 0.0056]]}}, "values": {"formation_energy_eV_per_atom": -0.878, "energy_above_hull_meV_per_atom": 26, "band_gap_eV": 0.0, "states_at_fermi_level_per_eV_per_atom": 0.42, "unenhanced_sommerfeld_coefficient_mJ_per_K2_per_mol_of_atoms": 0.98, "density_g_per_cm3": 8.32, "volume_Å3_per_atom": 10.88, "magnetic_order": "ferrimagnetic", "kind_of_order_is_decided_in_this_method": true, "net_moment_μB_per_formula_unit": 1.0, "formation_energy_with_spin_orbit_eV_per_atom": -0.89, "band_gap_with_spin_orbit_eV": 0.0, "states_at_fermi_level_with_spin_orbit_per_eV_per_atom": 0.41, "dimensions_of_bonding": 3, "is_polar": false, "nearest_neighbours_Å": {"Cu–O": 1.93, "Pt–O": 2.01, "Ni–O": 2.02}, "neighbours": {"Cu": "4 O (2 at 1.93 and 2 at 2.07 Å) [CuO₄ tetrahedron, angles 97 to 113°]", "Ni": "6 O (4 at 2.02 and 2 at 2.09 Å) [NiO₆ octahedron, angles 83 to 97°]", "Pt": "6 O (2 at 2.01 and 4 at 2.03 Å) [PtO₆ octahedron, angles 84 to 96°]", "O1": "1 Cu at 1.93 Å, 1 Pt at 2.01 Å and 2 Ni at 2.02 Å", "O2": "2 Pt at 2.03 Å, 1 Cu at 2.07 Å and 1 Ni at 2.09 Å"}, "shortest_distances_of_other_pairs_Å": {"Ni–Ni": 2.91, "Pt–Pt": 3.01, "Ni–Pt": 3.02, "Cu–Cu": 3.42, "Cu–Pt": 3.42, "Cu–Ni": 3.46}, "lowest_mixture_of_other_formulas": [{"formula": "PtO2", "space_group": "Pnnm", "share_of_atoms": 0.429, "formation_energy_eV_per_atom": -0.724, "structure_is_from": "the Materials Project"}, {"formula": "CuO", "space_group": "C2/c", "share_of_atoms": 0.286, "formation_energy_eV_per_atom": -0.845, "structure_is_from": "the Materials Project"}, {"formula": "NiO", "space_group": "Fm-3m", "share_of_atoms": 0.286, "formation_energy_eV_per_atom": -1.234, "structure_is_from": "the Materials Project"}], "energy_above_that_mixture_meV_per_atom": 26}, "notes_on_the_results": {"notes": ["Through its 4 O, Cu shares corners with 6 Ni and 6 Pt. Through its 6 O, Ni shares edges with 2 Ni and 4 Pt, and corners with 6 Cu. Through its 6 O, Pt shares edges with 4 Ni and 2 Pt, and corners with 6 Cu.", "Occupations of the d shells' natural orbitals, out of 1 for each spin, with U = 2.4 eV on Ni: Ni, majority 1.00 × 3, 0.99, 0.94 and minority 1.00 × 3, 0.19, 0.15.", "The electrons with a U may settle in several states, and this is the lowest that a search found in this cell.", "The crystal comes out as a metal with its U, which suits insulators: a U favours moments, and an order of charges or orbitals that would open a gap can be missed."]}, "run_times": {"relaxation_and_ground_state": ["The learned potential PET-OMat, first guess at the structure, which DFT may not use (14 atoms): 6 s on 4 vCPUs (AMD EPYC).", "Our DFT code, r²SCAN+U single point, 2 runs (14 atoms, spin-polarised): 49 s (200 k-points, light settings) and 3.1 min (4×4×4 k-mesh) on 4 vCPUs (AMD EPYC).", "Our DFT code, r²SCAN+U single point (28 atoms, 100 k-points, spin-polarised, light settings): 58 s on 16 vCPUs (AMD EPYC).", "Our DFT code, r²SCAN+U search for the lowest filling of the orbitals, 2 runs (14 atoms, 16 k-points, spin-polarised, light settings): 12 to 26 s each on 4 vCPUs (AMD EPYC).", "Our DFT code, r²SCAN+U single point, 9 runs (14 atoms): from 9 s (45 k-points, spin-polarised, light settings) to 28 s (200 k-points, spin-polarised, light settings) on 4 vCPUs (AMD EPYC), summing to 2.9 min.", "Our DFT code, r²SCAN+U single point, 10 runs (spin-polarised): from 18 s (28 atoms, 108 k-points, light settings) to 51 s (28 atoms, 288 k-points) on 16 vCPUs (AMD EPYC), summing to 5.5 min.", "Our DFT code, r²SCAN+U relaxation, 2 runs (288 k-points, spin-polarised): 26 s (14 atoms, 7 steps) and 91 s (28 atoms, 6 steps) on 16 vCPUs (AMD EPYC).", "Our DFT code, r²SCAN+U single point with band energies, 3 runs (14 atoms, 576 k-points, spin-polarised): from 21 s (bands at 31 k-points) to 33 s (bands at 244 k-points) on 16 vCPUs (AMD EPYC), summing to 77 s.", "Our DFT code, r²SCAN+U single point with density of states (14 atoms, 5×5×5 k-mesh, 10×10×10 k-mesh for the density of states, spin-polarised): 20 s on 16 vCPUs (AMD EPYC).", "Our DFT code, r²SCAN+U+SOC single point with density of states (14 atoms, 5×5×5 k-mesh, 10×10×10 k-mesh for the density of states): 59 s on 16 vCPUs (AMD EPYC).", "Together these used 3.4 vCPU-hours."]}}